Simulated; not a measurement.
{"formula": "Cu2CrTe3", "space_group": "C2/m", "property": "relaxed structure and formation energy", "method": {"name": "r²SCAN", "program": "dft", "known_error": "On magnetic metals in our tests, it missed measured formation enthalpies by 0.08 eV per atom and volumes by 2% on average. Its competing phases and elements may have used any of our builds. Put on one zero, their energies agreed within 0.13 meV per atom in nine of ten, but about one magnetic run in fifty ended in another state."}, "notes": ["A learned potential took the relaxation's first steps, and DFT finished it. No distortion of lower symmetry was looked for, except any that an order of spins or orbitals brings, so the crystal may be unstable against one.", "The values with spin–orbit coupling rest on a further run, with no atom moved and the spins started along c. All the others leave it out.", "The hull is built from a list of measured and predicted phases of these elements, in the same method. Most of those were relaxed by a learned potential and then loosely by DFT, which in a few left the potential's cell as it was.", "In our tests the cohesive energies of 22 transition metals missed by 0.4 eV per atom on average, and a compound carries its elements' errors in proportion.", "The states at the Fermi level are averaged over about 0.1 eV.", "A label such as Cu1 counts that element's sites, in the structure's order.", "The formation energy is relative to fcc Cu, antiferromagnetic bcc Cr and trigonal Te.", "Our list of phases has no other structure of this formula, so none was compared.", "r²SCAN can give a metal moments that are too large, or that the real one lacks, and can choose the wrong order."], "structure": {"cell": {"a": 20.079, "b": 3.986, "c": 7.103, "beta": 97.15}, "sites": [["Cu", "4i", 0.0404, 0, 0.1552], ["Cu", "4i", 0.2867, 0, 0.575], ["Cr", "4i", 0.3439, 0, 0.9534], ["Te", "4i", 0.0895, 0, 0.8402], ["Te", "4i", 0.248, 0, 0.2134], ["Te", "4i", 0.4145, 0, 0.6445]], "relaxed_in": "r²SCAN", "before_relaxation": {"source": "a calculated one from the Alexandria database", "space_group": "C2/m", "cell": {"a": 19.761, "b": 4.01, "c": 7.068, "beta": 96.19}, "sites": [["Cu", "4i", 0.0426, 0, 0.1566], ["Cu", "4i", 0.2868, 0, 0.5736], ["Cr", "4i", 0.3474, 0, 0.9473], ["Te", "4i", 0.091, 0, 0.8373], ["Te", "4i", 0.247, 0, 0.2063], ["Te", "4i", 0.4169, 0, 0.6355]]}}, "values": {"formation_energy_eV_per_atom": -0.23, "energy_above_hull_meV_per_atom": 38, "cohesive_energy_eV_per_atom": 3.24, "band_gap_eV": 0.0, "states_at_fermi_level_per_eV_per_atom": 0.36, "unenhanced_sommerfeld_coefficient_mJ_per_K2_per_mol_of_atoms": 0.84, "density_g_per_cm3": 6.62, "volume_Å3_per_atom": 23.5, "magnetic_order": "antiferromagnetic", "kind_of_order_is_decided_in_this_method": true, "net_moment_μB_per_formula_unit": 0.0, "formation_energy_with_spin_orbit_eV_per_atom": -0.226, "band_gap_with_spin_orbit_eV": 0.0, "states_at_fermi_level_with_spin_orbit_per_eV_per_atom": 0.34, "dimensions_of_bonding": 3, "is_polar": false, "nearest_neighbours_Å": {"Cu–Te": 2.55, "Cr–Te": 2.72}, "neighbours": {"Cu1": "4 Te (3 at 2.55 and 1 at 2.61 Å), 1 Cu at 2.57 Å and 2 Cr at 3.23 Å [CuTe₄ tetrahedron, angles 103 to 120°]", "Cu2": "4 Te (1 at 2.55, 1 at 2.59 and 2 at 2.64 Å), 2 Cu at 2.62 Å and 1 Cr at 2.79 Å [CuTe₄ tetrahedron, angles 98 to 120°]", "Cr": "6 Te at 2.72 to 2.87 Å and 3 Cu (1 at 2.79 and 2 at 3.23 Å) [CrTe₆ octahedron, angles 79 to 99°]", "Te1": "2 Cu at 2.55 and 2.61 Å and 2 Cr at 2.72 Å", "Te2": "3 Cu (1 at 2.59 and 2 at 2.64 Å) and 3 Cr (1 at 2.83 and 2 at 2.87 Å)", "Te3": "3 Cu at 2.55 Å and 1 Cr at 2.76 Å"}, "shortest_distances_of_other_pairs_Å": {"Cr–Cr": 3.99}, "lowest_mixture_of_other_formulas": [{"formula": "CuCr2Te4", "space_group": "Fd-3m", "share_of_atoms": 0.583, "formation_energy_eV_per_atom": -0.399, "structure_is_from": "the Materials Project"}, {"formula": "Cu7Te4", "space_group": "P-3m1", "share_of_atoms": 0.306, "formation_energy_eV_per_atom": -0.081, "structure_is_from": "OQMD"}, {"formula": "CuTe", "space_group": "C2/m", "share_of_atoms": 0.111, "formation_energy_eV_per_atom": -0.091, "structure_is_from": "our own calculations"}], "energy_above_that_mixture_meV_per_atom": 38}, "notes_on_the_results": {"notes": ["Through its 4 Te, Cu1 shares edges with 1 Cu and 2 Cr, and corners with 4 Cu (Cu–Te–Cu 103 to 113°) and 2 Cr. Through its 4 Te, Cu2 shares a face with 1 Cr, edges with 2 Cu, and corners with 4 Cu (Cu–Te–Cu 98 to 113°) and 7 Cr. Through its 6 Te, Cr shares a face with 1 Cu, edges with 2 Cu and 4 Cr, and corners with 9 Cu.", "The CuTe in the mixture lies 12 meV per atom below a measured form, which is in space group Pmmn (COD 1526237).", "The relaxed crystal is itself among the listed phases, one from Alexandria."]}, "run_times": {"relaxation_and_ground_state": ["The learned potential PET-OMat, first guess at the structure, which DFT may not use (12 atoms): 9 s on 4 vCPUs (Intel Xeon).", "r²SCAN single point (12 atoms, 36 k-points, spin-polarised): 17 s on 4 vCPUs (AMD EPYC).", "r²SCAN single point, 14 runs (spin-polarised): from 12 s (12 atoms, 160 k-points, light settings) to 79 s (24 atoms, 80 k-points, light settings) on 16 vCPUs (AMD EPYC), summing to 8.7 min.", "r²SCAN relaxation (12 atoms, 144 k-points, spin-polarised, 7 steps): 44 s on 16 vCPUs (AMD EPYC).", "r²SCAN single point with band energies (24 atoms, 180 k-points, bands at 133 k-points, spin-polarised): 2.6 min on 16 vCPUs (AMD EPYC).", "r²SCAN single point with density of states (24 atoms, 40 k-points, 320-point k-mesh for the density of states, spin-polarised): 1.9 min on 16 vCPUs (AMD EPYC).", "r²SCAN+SOC single point with density of states (24 atoms, 40 k-points, 320-point k-mesh for the density of states): 3.9 min on 16 vCPUs (AMD EPYC).", "Together these used 4.8 vCPU-hours."]}}